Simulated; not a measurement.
{"subject": "Diffusion of one Cu adatom on Ir(110)", "series": ["Adatoms on Ir(110), in which the adatom changes", "Cu adatoms on metals' fcc (110) faces, in which the substrate's metal changes"], "substrate": "The cell has Ir₈₄ and one adatom, in 10.83 × 11.49 Å at 90°, and is 23.6 Å high. It was cut from the fcc crystal (a = 3.830 Å in PBEsol), with close-packed rows along x, and its lowest 36 atoms are held. The clean slab was relaxed in each semilocal method, also from one random shake, which found nothing lower by over 0.02 eV. No other reconstruction was tried, whatever the real face does.", "method": {"PBEsol": "Plane-wave PAW in the DFT code, with a cutoff of 420 eV (the middle of a smooth one), 3 × 3 k-points centred on Γ, Gaussian smearing of 0.15 eV extrapolated to zero, and a dipole correction. Sites and saddles were run without spin, unless a test of each found a lower magnetic state. Each site and saddle is converged to 0.03 eV/Å on DFT's own forces, and each saddle's DFT curvature along its path is negative or nearly zero, unless a doubt says otherwise. Forces had an SCF tolerance of 1e-6 eV an atom, which is looser than the default. Each energy had the default, and the program's search for lower electronic states. In a magnetic slab that search keeps the order of the slab's moments.", "r²SCAN+rVV10": "Converged in the same way at its own lattice constant (+0.1%), with a cutoff of 570 eV. Its points began at PBEsol's, and it had no search of its own for other sites or paths.", "RPBE": "Converged in the same way at its own lattice constant (+1.5%), with a cutoff of 420 eV. Its points began at PBEsol's, and it had no search of its own for other sites or paths.", "search": "The learned potential PET-MAD-S v1.6.0, corrected to this case's 22 PBEsol points, proposed the structures. From 9 unlike places it found 1 site and traced 2 paths between sites, and 2 exchanges with one surface atom, of which DFT followed the lowest if it came within about 0.6 eV of the hops. Every energy here is DFT's, but which sites a saddle joins, and the stability of each point in other directions, rest on that corrected potential.", "left_out": "The energies have no zero-point or thermal part, and no spin–orbit coupling. The cell is neutral, and the surface has no defects but those named."}, "known_errors": ["Against 87 measured barriers on flat faces, mostly of metals, r²SCAN+rVV10's median error is 26% (0.08 eV), more often too high than too low, which misses our mark of 20%. Between cases that share an adatom or a substrate and differ by over 0.1 eV, it has the right order in 169 of 186 pairs, with a mean error of 47% of the mean difference. The measurements have errors too, and those of different laboratories sometimes differ severalfold. On the 67 that all three have, the median errors are 25% in r²SCAN+rVV10, 26% in PBEsol and 19% in RPBE.", "Against 26 measured adsorption energies of metal atoms, nearly all on metals, r²SCAN+rVV10's median error is 26% (0.53 eV; always guessing the measured median gives 15%), and it binds too strongly in 21. That misses our mark of 10%.", "A harder search from other starts, begun on another potential, was made for 24 random cases of this sort. It changed none of 31 barriers by over 0.03 eV, and 2 more had a value in only one of the searches. Rearranged structures are only met by chance, and it met one over 0.1 eV below the usual search's lowest in 1 of those cases. In one its lowest site was 1.6 eV (20%) higher.", "In 15 random cases on flat metals, two more layers with a finer k-mesh and more vacuum changed barriers by a mean of 0.01 eV (2% of their mean size) and at most 0.03 eV, and adsorption energies by a mean of 0.04 eV (1% or less of their mean size) and at most 0.14 eV. In 1 case the larger cell gave no barrier. In one more the two cells' lowest sites were unlike structures, 2.8 eV apart.", "In 11 random cases on flat metals, a wider cell changed barriers by a mean of 0.01 eV (3% of their mean size) and at most 0.07 eV, and adsorption energies by a mean of 0.04 eV (1% of their mean size) and at most 0.11 eV. In one more the two cells' lowest sites were unlike structures, 1.1 eV apart."], "meanings": "An adsorption energy is from the clean slab and the free atom, and is negative where the atom binds. A barrier for hopping is the highest saddle on the lowest route that was found from the adatom's lowest site to a copy of it, less that site's energy. A structure counts as rearranged, and not as a site, if an atom of the slab has left its place, or if the adatom lies over 2 Å below where it would touch the slab from above (by covalent radii). In an exchange the adatom takes a surface atom's place, and that atom becomes the adatom. Its barrier also counts from the lowest site.", "doubts": ["Some of these results are doubtful; see the notes after them."], "energies_eV": {"barrier for hopping, in the easiest direction": {"PBEsol": 0.666, "r²SCAN+rVV10": 0.654, "RPBE": 0.547}, "barrier for hopping, in any other direction": {"PBEsol": 1.268, "r²SCAN+rVV10": 1.261, "RPBE": 0.971}, "barrier for exchange with a surface atom": {"PBEsol": 1.425, "r²SCAN+rVV10": 1.31, "RPBE": 1.229}, "adsorption energy": {"PBEsol": -4.406, "r²SCAN+rVV10": -4.433, "RPBE": -3.378}}, "agreement_between_methods": ["The barrier for hopping spans 0.119 eV among these 3 methods, or 19% of their mean size.", "The adsorption energy spans 1.055 eV among these 3 methods, or 26% of their mean size.", "Of the easiest hop and exchange, the easiest hop is lower in PBEsol, r²SCAN+rVV10 and RPBE.", "They agree on the sign of each energy that more than one of them gives."], "rates_per_second": {"about": "At 25, 100, 250 and 400 °C, for crossing one copy of that saddle from the site that its barrier counts from, by transition-state theory with no tunnelling or recrossing. Every method takes PBEsol's prefactors, which treat the adatom alone, on a held slab, as a quantum harmonic oscillator. The prefactors haven't been checked against measurements, and an error of 0.1 eV in a barrier changes a rate 49-fold at 25 °C and 5.6-fold at 400 °C.", "hopping, in the easiest direction": {"prefactor": "2.8e12, 2.8e12, 2.8e12, 2.8e12 (from vibrations of 2.9, 4.6 and 6.1 THz at the site, and 4.9 and 6.0 THz across the saddle)", "PBEsol": "1.6e1, 2.9e3, 1.1e6, 2.9e7", "r²SCAN+rVV10": "2.5e1, 4.1e3, 1.4e6, 3.6e7", "RPBE": "1.6e3, 1.2e5, 1.5e7, 2.3e8", "fastest_over_slowest": "1.0e2, 40, 14, 7.8"}, "hopping, in any other direction": {"prefactor": "3.6e12, 3.6e12, 3.6e12, 3.6e12 (from vibrations of 2.9, 4.6 and 6.1 THz at the site, and 3.7 and 6.1 THz across the saddle)", "PBEsol": "1.3e-9, 2.7e-5, 2.2e0, 1.2e3", "r²SCAN+rVV10": "1.8e-9, 3.4e-5, 2.6e0, 1.3e3", "RPBE": "1.4e-4, 2.8e-1, 1.6e3, 1.9e5", "fastest_over_slowest": "1.0e5, 1.0e4, 7.3e2, 1.7e2"}, "exchange with a surface atom": {"prefactor": "2.8e12, 2.8e12, 2.8e12, 2.8e12 (assumed to be that for hopping in the easiest direction, so these rates may be tenfold off or more)", "PBEsol": "2.3e-12, 1.6e-7, 5.3e-2, 6.0e1", "r²SCAN+rVV10": "2.0e-10, 5.7e-6, 6.8e-1, 4.4e2", "RPBE": "4.8e-9, 7.1e-5, 4.1e0, 1.8e3", "fastest_over_slowest": "2.1e3, 4.4e2, 77, 29"}}, "routes_in_PBEsol": {"barrier for hopping, in the easiest direction": "The route runs along the close-packed rows. On the corrected potential the route has 1 move, of 2.7 Å, and advances by (-2.7, 0.0) Å.", "barrier for hopping, in any other direction": "The route runs across the close-packed rows. On the corrected potential the route has 1 move, of 3.8 Å, and advances by (0.0, 3.8) Å.", "barrier for exchange with a surface atom": "On the corrected potential the Ir atom that is pushed out ends 4.8 Å from where the adatom was, across the close-packed rows."}, "sites_and_saddles_in_PBEsol": {"lowest site": {"place": "a hollow of the trough", "nearest_neighbours_A": "1 Ir at 2.47, 4 Ir at 2.61", "height_over_the_clean_slab's_outermost_atom_A": 1.19, "most_displaced_atom_of_the_slab": "Ir, by 0.11 Å", "adatom's_Bader_charge_e": 0.2, "adatom's_Hirshfeld_moment_muB": 0.0, "change_in_the_work_function_eV": -0.06, "atoms_around_the_adatom_A": "Cu 0.00 0.00 0.00; Ir 0.00 0.00 -2.47; Ir 1.36 -1.90 -1.16; Ir -1.36 -1.90 -1.16; Ir 1.36 1.90 -1.16; Ir -1.36 1.90 -1.16; Ir -2.72 0.00 -2.37; Ir 2.72 0.00 -2.37"}, "saddle of the hop in the easiest direction": {"energy_over_the_lowest_site_eV": 0.666, "place": "a long bridge, in the trough", "nearest_neighbours_A": "2 Ir at 2.40, 2 Ir at 2.82", "height_over_the_clean_slab's_outermost_atom_A": 1.32, "most_displaced_atom_of_the_slab": "Ir, by 0.10 Å", "adatom's_Bader_charge_e": 0.24, "adatom's_Hirshfeld_moment_muB": 0.0, "change_in_the_work_function_eV": -0.12, "adatom's_rough_share_of_the_motion_along_the_path": 0.98, "atoms_around_the_adatom_A": "Cu 0.00 0.00 0.00; Ir 0.00 -2.01 -1.32; Ir 0.00 2.01 -1.32; Ir -1.35 0.00 -2.47; Ir 1.35 0.00 -2.47; Ir -2.71 -1.93 -1.31; Ir -2.71 1.93 -1.31; Ir 2.71 -1.93 -1.31; Ir 2.71 1.93 -1.31"}, "saddle of the hop in another direction": {"energy_over_the_lowest_site_eV": 1.268, "place": "a short bridge, on a row", "nearest_neighbours_A": "2 Ir at 2.41", "height_over_the_clean_slab's_outermost_atom_A": 2.0, "most_displaced_atom_of_the_slab": "Ir, by 0.07 Å", "adatom's_Bader_charge_e": 0.18, "adatom's_Hirshfeld_moment_muB": 0.0, "change_in_the_work_function_eV": -0.31, "adatom's_rough_share_of_the_motion_along_the_path": 1.0, "atoms_around_the_adatom_A": "Cu 0.00 0.00 0.00; Ir 1.41 0.01 -1.95; Ir -1.41 0.01 -1.95; Ir 0.00 -1.89 -3.17; Ir 0.00 1.91 -3.17; Ir 1.35 -3.81 -2.00; Ir -1.35 -3.81 -2.00; Ir 1.35 3.84 -2.00; Ir -1.35 3.84 -2.00; Ir 4.07 0.01 -2.00; Ir -4.07 0.01 -2.00"}, "saddle of the exchange": {"energy_over_the_lowest_site_eV": 1.425, "nearest_neighbours_A": "1 Ir at 2.43, 1 Ir at 2.46, 1 Ir at 2.58, 1 Ir at 2.78, 1 Ir at 2.83", "height_over_the_clean_slab's_outermost_atom_A": 0.7, "most_displaced_atom_of_the_slab": "Ir, by 1.55 Å, with its neighbours 1 Cu at 2.43, 1 Ir at 2.45, 1 Ir at 2.61, 1 Ir at 2.67, 1 Ir at 2.69 Å", "adatom's_Bader_charge_e": 0.23, "adatom's_Hirshfeld_moment_muB": 0.0, "change_in_the_work_function_eV": -0.01, "adatom's_rough_share_of_the_motion_along_the_path": 0.33, "atoms_around_the_adatom_A": "Cu 0.00 0.00 0.00; Ir 0.59 -2.36 0.10; Ir -1.22 0.83 -1.97; Ir 1.53 0.80 -1.91; Ir 0.17 2.69 -0.70; Ir -2.53 -1.07 -0.68; Ir 2.79 -1.18 -0.66; Ir 0.17 -1.09 -3.30; Ir -1.15 -2.96 -1.86; Ir -2.54 2.73 -0.69; Ir 1.57 -3.04 -2.03; Ir 2.88 2.73 -0.69"}, "end of the exchange": {"nearest_neighbours_A": "1 Ir at 2.63, 1 Ir at 2.64, 1 Ir at 2.66, 1 Ir at 2.67, 1 Ir at 2.68, 2 Ir at 2.74, 1 Ir at 2.76", "height_over_the_clean_slab's_outermost_atom_A": 0.06, "most_displaced_atom_of_the_slab": "Ir, by 2.76 Å, with its neighbours 1 Ir at 2.50, 1 Ir at 2.51, 1 Ir at 2.52, 1 Ir at 2.69, 1 Cu at 2.74 Å", "place": "in the place of the atom that it pushed out", "adatom's_Bader_charge_e": 0.28, "adatom's_Hirshfeld_moment_muB": 0.0, "change_in_the_work_function_eV": -0.08, "atoms_around_the_adatom_A": "Cu 0.00 0.00 0.00; Ir -1.32 1.92 -1.23; Ir -1.35 -1.88 -1.27; Ir 0.03 0.02 -2.66; Ir 1.39 1.91 -1.23; Ir 1.37 -1.88 -1.32; Ir 1.57 -1.90 1.19; Ir -2.74 0.03 -0.06; Ir 2.76 -0.04 0.00; Ir 0.02 -3.73 -0.01; Ir -2.67 0.03 -2.66; Ir 2.74 0.03 -2.67; Ir 0.04 3.84 -0.07"}}, "clean_surface": {"work_function_eV": {"PBEsol": 5.07, "r²SCAN+rVV10": 5.05, "RPBE": 4.83}, "top_layer's_d_band_centre_from_the_Fermi_level_eV": {"PBEsol": {"Ir": -2.09}}, "largest_Hirshfeld_moment_of_an_atom_muB": {"PBEsol": 0.0, "r²SCAN+rVV10": 0.41, "RPBE": 0.0}}, "free_atom": {"moment_muB": {"PBEsol": 1.0, "r²SCAN+rVV10": 1.0, "RPBE": 1.0}}, "notes_on_the_results": {"doubts": ["For the lowest site, saddle of the hop in the easiest direction, saddle of the hop in another direction, saddle of the exchange and clean slab, the program warned in r²SCAN+rVV10 that it couldn't confirm the electronic state as the lowest.", "The clean slab is magnetic in r²SCAN+rVV10 (up to 0.41 μB on an atom), but not in PBEsol and RPBE. That magnetism may be an error of the functional, which its values then carry."]}, "run_times": ["r²SCAN+rVV10 relaxation of a bulk metal in the DFT code (1 atoms): 12 s on 8 vCPUs (AMD EPYC).", "r²SCAN+rVV10 relaxation of a clean slab (84 atoms): 2,723 s on 16 vCPUs (AMD EPYC).", "PBEsol relaxation of a bulk metal in the DFT code (1 atoms): 8 s on 8 vCPUs (AMD EPYC).", "PBEsol relaxation of a clean slab, 2 runs (84 atoms): 101 to 340 s each on 16 vCPUs (AMD EPYC).", "search for sites and paths on the learned potential PET-MAD-S v1.6.0 (85 atoms): 230 s on 8 vCPUs (AMD EPYC).", "PBEsol single points that steer the search in the DFT code, 3 runs (85 atoms): 63 to 586 s each on 16 vCPUs (AMD EPYC 9755, Intel Xeon).", "search for sites and paths on the learned potential PET-MAD-S v1.6.0, corrected to the DFT points so far, 2 runs (85 atoms): 471 to 523 s each on 8 vCPUs (AMD EPYC).", "PBEsol points that settle a minimum, and its search for lower states, in the DFT code, 2 runs (85 atoms): 656 to 1,228 s each on 16 vCPUs (Intel Xeon, Intel Xeon 6975P-C).", "PBEsol points that settle a saddle, and its search for lower states, in the DFT code, 3 runs (85 atoms): 494 to 616 s each on 16 vCPUs (AMD EPYC, Intel Xeon, Intel Xeon 6975P-C).", "PBEsol single point of a clean slab, with the search for lower states, in the DFT code (84 atoms): 331 s on 16 vCPUs (AMD EPYC).", "PBEsol states of a free atom in the DFT code (1 atoms): 11 s on 8 vCPUs (AMD EPYC).", "PBEsol single points for the adatom's vibrations in the DFT code, 3 runs (85 atoms): 270 to 401 s each on 16 vCPUs (Intel Xeon, Intel Xeon 6975P-C).", "r²SCAN+rVV10 single point of a clean slab, with the search for lower states, in the DFT code (84 atoms): 2,561 s on 16 vCPUs (AMD EPYC).", "r²SCAN+rVV10 states of a free atom in the DFT code (1 atoms): 40 s on 8 vCPUs (AMD EPYC).", "r²SCAN+rVV10 points that settle a minimum, and its search for lower states, in the DFT code (85 atoms): 4,257 s on 16 vCPUs (Intel Xeon 6975P-C).", "r²SCAN+rVV10 points that settle a saddle, and its search for lower states, in the DFT code, 3 runs (85 atoms): 3,815 to 6,032 s each on 16 vCPUs (AMD EPYC, Intel Xeon).", "RPBE relaxation of a bulk metal in the DFT code (1 atoms): 9 s on 8 vCPUs (AMD EPYC).", "RPBE relaxation of a clean slab, 2 runs (84 atoms): 121 to 388 s each on 16 vCPUs (AMD EPYC).", "RPBE single point of a clean slab, with the search for lower states, in the DFT code (84 atoms): 353 s on 16 vCPUs (AMD EPYC).", "RPBE states of a free atom in the DFT code (1 atoms): 11 s on 8 vCPUs (AMD EPYC).", "RPBE points that settle a minimum, and its search for lower states, in the DFT code (85 atoms): 522 s on 16 vCPUs (Intel Xeon).", "RPBE points that settle a saddle, and its search for lower states, in the DFT code, 3 runs (85 atoms): 528 to 613 s each on 16 vCPUs (AMD EPYC, Intel Xeon)."]}